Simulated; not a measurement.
{"formula": "RbHg2InTe4", "space_group": "I222", "property": "refractive index and optical absorption", "method": {"name": "r²SCAN+rVV10 by independent particles, moved to HSE06's gap, without excitons, local fields, phonons or spin–orbit coupling", "program": "dft", "known_error": "In our tests on 54 crystals with direct gaps over 1.2 eV, it missed the refractive index measured below the gap by 3% on average, while Abbe numbers were about a quarter too high, and absorption near the edge was often only half the measured."}, "notes": ["If p, d or f levels of Hg and Te form a band edge, spin–orbit coupling mixes them, which can brighten a weak or forbidden transition, though not one that parity forbids, and can shrink the spread between polarisations.", "The onsets share the error of HSE06's gap. In our tests on 150 semiconductors to which it gave 1 to 4 eV, HSE06 missed the measured gap by 0.3 eV on average, and was up to about 1 eV too narrow in ionic ones.", "The remaining notes are on the crystal's structure and ground state.", "The gap in r²SCAN+rVV10 is typically 20 to 30% too narrow, by our tests.", "With spin–orbit coupling a gap in r²SCAN+rVV10 is usually too narrow, so it needn't be nearer the real one than the gap without."], "caution": "Some of these results are doubtful; see the notes after them.", "values": {"refractive_index_at_long_wavelengths": 2.71, "electronic_permittivity": 7.36, "refractive_index_at_589_nm": 3.19, "refractive_index_at_589_nm_by_polarisation": {"along a": 3.62, "along b": 3.21, "along c": 2.66}, "birefringence_at_long_wavelengths": 0.633, "birefringence_at_589_nm": 0.957, "abbe_number": null, "onset_of_direct_absorption_at_1_per_μm_eV": 2.16, "onset_above_band_gap_eV": 0.22, "onset_of_direct_absorption_at_10_per_μm_eV": 2.57, "direct_absorption_at_589_nm_per_μm": 0.69, "efficiency_of_an_ideal_solar_cell_0.5_μm_thick_by_direct_absorption_percent": 17.3}, "structure": {"cell": {"a": 7.387, "b": 8.842, "c": 9.214}, "sites": [["Rb", "2a", 0, 0, 0], ["Hg", "4j", 0, 0.5, 0.1746], ["In", "2c", 0, 0, 0.5], ["Te", "8k", 0.2191, 0.1884, 0.3287]], "relaxed_in": "r²SCAN+rVV10", "starting_structure": "a calculated one from the Alexandria database"}, "ground_state": {"method": "r²SCAN+rVV10", "program": "dft", "energy_above_hull_meV_per_atom": 24, "magnetic_order": "none"}, "notes_on_the_results": {"notes": ["Every transition is moved up by 0.46 eV, which makes the least direct gap 2.01 eV, as in HSE06. The band gap in HSE06 is 1.94 eV, and without phonons nothing is absorbed between the two.", "The transition across r²SCAN+rVV10's least direct gap, at Γ, is weak: its Kane energy 2|p|²/m is 0.55 eV, as a mean over polarisations (0.00 along a, 0.00 along b and 1.7 along c). The first transition at that point whose mean Kane energy is 1 eV or more lies 0.05 eV higher.", "Some polarisation reaches 1 per μm at 2.09 eV, and at 2.31 eV all of them do, a spread of 0.22 eV. By axis, it is first reached at 2.10 eV along a, 2.31 eV along b and 2.09 eV along c.", "Up to 9 eV, the mean ε₂, smoothed by 0.1 eV, has a peak of 15 at 3.8 eV.", "Light of 589 nm lies above the direct gap, so the index there is the real part of a complex one, which we haven't tested and which can change fast with the wavelength. The mean index rises by 0.7149 from 656 to 486 nm, for an Abbe number of 3.1, which doesn't count, since the crystal absorbs at or near those wavelengths.", "Sunlight (AM1.5G) offers 16.0 mA/cm² above the band gap of 1.94 eV, of which a film 500 nm thick on a mirror, with no reflection at its front, absorbs 11.5 by direct transitions. With only the radiative loss of a perfect absorber with that gap, a film's efficiency would be 17.3%.", "Spin–orbit coupling, which is left out, narrows the least direct gap by 0.25 eV, and may move the onsets by as much. The absorption at 589 nm could then be much stronger."]}, "run_times": {"this_property": ["HSE06 single point with band energies (8 atoms, 45 k-points, bands at 8 k-points): 37 s on 16 vCPUs (Intel Xeon).", "r²SCAN+rVV10 single point with independent-particle optics (8 atoms, 4×4×4 k-mesh, 115 bands, k·p interpolation between the k-points): 94 s on 4 vCPUs (Intel Xeon).", "r²SCAN+rVV10 single point with independent-particle optics (8 atoms, 4×4×4 k-mesh, 1 k-point for the optics, 18 empty bands): 57 s on 4 vCPUs (Intel Xeon).", "Together these used 20 vCPU-minutes."]}}